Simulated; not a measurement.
{"formula": "CsRbHfSe3", "space_group": "C2/c", "property": "relaxed structure and formation energy", "method": {"name": "r²SCAN+rVV10", "program": "dft"}, "notes": ["A learned potential took the relaxation's first steps, and DFT finished it. No distortion of lower symmetry was looked for, except any that an order of spins or orbitals brings, so the crystal may be unstable against one.", "The values with spin–orbit coupling rest on a further run, with no atom moved. All the others leave it out.", "The hull is built from a list of measured and predicted phases of these elements, in the same method. Most of those were relaxed by a learned potential and then loosely by DFT, which in a few left the potential's cell as it was.", "In our tests the cohesive energies of 22 transition metals missed by 0.4 eV per atom on average, and a compound carries its elements' errors in proportion.", "A label such as Se1 counts that element's sites, in the structure's order.", "The formation energy is relative to bcc Cs, bcc Rb, hcp Hf and trigonal Se.", "Our list of phases has no other structure of this formula, so none was compared.", "The gap in r²SCAN+rVV10 is typically 20 to 30% too narrow, by our tests."], "structure": {"cell": {"a": 7.708, "b": 16.079, "c": 7.102, "beta": 106.35}, "sites": [["Cs", "4e", 0, 0.2508, 0.25], ["Rb", "4e", 0, 0.599, 0.25], ["Hf", "4e", 0, 0.9559, 0.25], ["Se", "4e", 0, 0.8006, 0.25], ["Se", "8f", 0.2187, 0.0456, 0.5121]], "relaxed_in": "r²SCAN+rVV10", "before_relaxation": {"source": "a calculated one from the Alexandria database", "space_group": "C2/c", "cell": {"a": 8.11, "b": 16.065, "c": 7.22, "beta": 102.72}, "sites": [["Cs", "4e", 0, 0.24, 0.25], ["Rb", "4e", 0, 0.5909, 0.25], ["Hf", "4e", 0, 0.9538, 0.25], ["Se", "4e", 0, 0.7978, 0.25], ["Se", "8f", 0.209, 0.0401, 0.5028]]}}, "values": {"formation_energy_eV_per_atom": -1.56, "energy_above_hull_meV_per_atom": 36, "cohesive_energy_eV_per_atom": 4.29, "band_gap_eV": 2.08, "gap_is_direct": false, "least_direct_gap_eV": 2.26, "density_g_per_cm3": 4.98, "volume_Å3_per_atom": 35.19, "magnetic_order": "none", "formation_energy_with_spin_orbit_eV_per_atom": -1.559, "band_gap_with_spin_orbit_eV": 2.08, "least_direct_gap_with_spin_orbit_eV": 2.25, "dimensions_of_bonding": 3, "is_polar": false, "nearest_neighbours_Å": {"Hf–Se": 2.5, "Rb–Se": 3.24, "Cs–Se": 3.65}, "neighbours": {"Cs": "8 Se at 3.65 to 4.03 Å [distorted CsSe₈ cube]", "Rb": "5 Se (1 at 3.24, 2 at 3.30 and 2 at 3.34 Å)", "Hf": "5 Se (1 at 2.50, 2 at 2.57 and 2 at 2.70 Å) [HfSe₅ trigonal bipyramid]", "Se1": "1 Hf at 2.50 Å, 1 Rb at 3.24 Å and 4 Cs (2 at 3.65 and 2 at 3.94 Å)", "Se2": "2 Hf at 2.57 and 2.70 Å (93° apart), 2 Rb at 3.30 and 3.34 Å and 2 Cs at 3.93 and 4.03 Å"}, "shortest_distances_of_other_pairs_Å": {"Hf–Hf": 3.82}, "lowest_mixture_of_other_formulas": [{"formula": "Cs2HfSe3", "space_group": "Cmcm", "share_of_atoms": 0.5, "formation_energy_eV_per_atom": -1.623, "structure_is_by_analogy": true}, {"formula": "Rb2HfSe3", "space_group": "Pnma", "share_of_atoms": 0.5, "formation_energy_eV_per_atom": -1.569, "structure_is_from": "Alexandria"}], "energy_above_that_mixture_meV_per_atom": 36}, "notes_on_the_results": {"notes": ["Through its 5 Se, Hf shares edges with 2 Hf. That count leaves out Cs and Rb.", "No moments survive from a start with parallel spins.", "The band gap is indirect, from the zone-boundary point k = (0, 1, 0) to a point near k = (0.27, 1, 0.35). The least direct gap lies at the zone-boundary point k = (0, 1, 0). Here k is in the reciprocal axes of the conventional cell."], "on_the_method": {"known_error": "On compounds with a large volume per atom in our tests, it missed measured formation enthalpies by 0.06 eV per atom and volumes by 1.7% on average. Its competing phases and elements may have used any of our builds. Put on one zero, their energies agreed within 0.13 meV per atom in nine of ten, but about one magnetic run in fifty ended in another state."}}, "run_times": {"relaxation_and_ground_state": ["The learned potential PET-MAD, first guess at the structure, which DFT may not use (12 atoms): 12 s on 4 vCPUs (AMD EPYC).", "r²SCAN+rVV10 single point, 2 runs (12 atoms): 17 s (20 k-points) and 34 s (24 k-points, spin-polarised) on 4 vCPUs (Intel Xeon).", "r²SCAN+rVV10 relaxation, 2 runs (12 atoms): 11 s (108 k-points, 2 steps) and 12 s (24 k-points, 8 steps) on 16 vCPUs (Intel Xeon).", "r²SCAN+rVV10 single point with band energies, 2 runs (12 atoms, 24 k-points): 20 s (bands at 44 k-points) and 36 s (bands at 82 k-points) on 16 vCPUs (Intel Xeon).", "r²SCAN+rVV10 single point with band energies (12 atoms, 24 k-points, bands at 15 k-points): 29 s on 4 vCPUs (Intel Xeon).", "r²SCAN+rVV10+SOC single point with band energies (12 atoms, 20 k-points, bands at 12 k-points): 32 s on 16 vCPUs (Intel Xeon).", "Together these used 36 vCPU-minutes."]}}